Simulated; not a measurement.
{"formula": "HfAu2Zn", "space_group": "P4/mmm", "property": "plasma frequency and Fermi velocity", "method": {"name": "r²SCAN", "program": "The DFT code and BoltzTraP2 26.3.1", "known_error": "In our tests on 28 metals, its plasma frequencies missed the measured ones by 13% in the median and were mostly too high, most of all in the magnets Fe and FeSn, at 1.7 and 2.6 times the measured."}, "notes": ["BoltzTraP2 interpolated the bands from 270 irreducible k-points. The sums over the Fermi surface are at 300 K, without spin–orbit coupling. The plasma frequency is Drude's, unscreened. All electrons are taken to have one mean free path λ, which isn't calculated. Correlations that make electrons heavier are left out.", "These are the figures of the magnetic order that is given, and can change much with that order.", "The remaining notes are on the crystal's structure and ground state.", "r²SCAN can give a metal moments that are too large, or that the real one lacks, and can choose the wrong order."], "caution": "The crystal's structure or ground state is in some doubt; see the notes after the results.", "structure": {"cell": {"a": 3.161, "c": 6.963}, "sites": [["Hf", "1a", 0, 0, 0], ["Au", "2h", 0.5, 0.5, 0.2715], ["Zn", "1b", 0, 0, 0.5]], "relaxed_in": "r²SCAN", "starting_structure": "a calculated one from the Open Quantum Materials Database"}, "values": {"plasma_frequency_eV": 6.53, "rms_fermi_velocity_1e5_m_per_s": 8.22, "resistivity_times_mean_free_path_1e-16_ohm_m2": 9.88, "lowest_plasma_frequency_eV": 5.38, "highest_plasma_frequency_eV": 7.04, "resistivity_times_mean_free_path_along_best_axis_1e-16_ohm_m2": 8.44, "resistivity_times_mean_free_path_along_worst_axis_1e-16_ohm_m2": 15.0, "spin_polarisation_of_current_percent": 3}, "ground_state": {"method": "r²SCAN", "program": "dft", "energy_above_hull_meV_per_atom": 70, "magnetic_order": "ferromagnetic", "kind_of_order_is_decided_in_this_method": false}, "notes_on_the_results": {"notes": ["The plasma frequency is 7.04 eV in the ab plane and 5.38 along c, with a root mean square of 6.53.", "The resistivity times λ is 8.44 × 10⁻¹⁶ Ω m² in the ab plane and 15.0 along c, with a harmonic mean of 9.88.", "The mean plasma frequency is 4.70 eV for the majority spin and 4.54 eV for the minority spin, which add in squares. In these sums the two spins have 0.26 and 0.16 states per eV and atom, with root-mean-square velocities of 7.56 and 9.17 × 10⁵ m/s. With one relaxation time, the current's spin polarisation is 3%, in favour of the majority spin.", "The remaining notes are on the crystal's structure and ground state.", "Another structure of this formula, one from the Materials Project in space group Fm-3m, lies 60 meV per atom below the crystal.", "The magnetic order is undecided, since the lowest states are too close to rank with confidence."]}, "run_times": {"this_property": ["r²SCAN single point with band energies, 3 runs (4 atoms, 3,072 k-points, spin-polarised): from 11 s (bands at 320 k-points) to 20 s (bands at 270 k-points) on 16 vCPUs, summing to 43 s.", "BoltzTraP2, band interpolation and Boltzmann transport, 2 runs (4 atoms, 8 bands): 18 s (115 irreducible k-points) and 24 s (270 irreducible k-points) on 4 vCPUs (AMD EPYC).", "Together these used 14 vCPU-minutes."]}}